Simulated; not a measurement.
{"formula": "Li6TeS2", "space_group": "I4/mmm", "property": "band gap", "method": {"name": "HSE06, without phonons or spin–orbit coupling, but for the values that name the coupling", "program": "dft", "known_error": "In our tests on 150 semiconductors to which it gave 1 to 4 eV, HSE06 missed the measured gap by 0.3 eV on average, and was up to about 1 eV too narrow in ionic ones."}, "notes": ["The change that spin–orbit coupling makes to the gap is from HSE06 made self-consistent with it.", "In our tests on 16 gaps under 4 eV, HSE06 with the coupling was 0.2 eV narrower than measured on average, and it can be 1 eV narrower in an ionic crystal.", "Coordinates of k are in the reciprocal axes of the conventional cell."], "values": {"band_gap_eV": 3.14, "gap_type": "indirect", "valence_top_at": "zone-boundary point k = (0.5, 0, 0.5)", "conduction_bottom_at": "zone-boundary point k = (0.5, 0.5, 0)", "least_direct_gap_eV": 3.47, "least_direct_gap_at": "zone-boundary point k = (0, 0, 1)", "band_gap_with_spin_orbit_eV": 3.06, "least_direct_gap_with_spin_orbit_eV": 3.22}, "structure": {"cell": {"a": 4.199, "c": 18.11}, "sites": [["Li", "4d", 0, 0.5, 0.25], ["Li", "8g", 0, 0.5, 0.095], ["Te", "2a", 0, 0, 0], ["S", "4e", 0, 0, 0.3271]], "relaxed_in": "r²SCAN", "starting_structure": "a calculated one from the Alexandria database"}, "ground_state": {"method": "r²SCAN", "program": "dft", "energy_above_hull_meV_per_atom": 38, "band_gap_eV": 2.81, "band_gap_with_spin_orbit_eV": 2.75, "magnetic_order": "none"}, "run_times": {"this_property": ["HSE06 single point with band energies, 2 runs (9 atoms): 8 s (25 k-points, bands at 3 k-points) and 12 s (64 k-points, bands at 2 k-points) on 16 vCPUs (Intel Xeon).", "HSE06+SOC single point with band energies (9 atoms, 25 k-points, bands at 3 k-points): 25 s on 16 vCPUs (Intel Xeon).", "Together these used 12 vCPU-minutes."]}}